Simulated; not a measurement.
{"compound": "In(C7H11N2)(Me)2", "formula": "C9H17InN2", "g_per_mol": 268.1, "ligands_with_charges_guessed_from_their_bond_lengths": {"C7H11N2": "CN(C)Cc1ccc[n-]1, bound by 2 N in the start", "Me": "[CH3-], bound by 1 C in the start"}, "crystal": "This packing is hypothetical. The start is the measured structure of Al(C7H11N2)(Me)2 (at 150 K, Chia-Fu Tsai et al., 2004, doi:10.1021/ic035261z; COD 4310739), with its Al replaced by In. A real crystal of the compound, if there is one, may pack or join in another way, which would probably make it less volatile. As it's used here, it's in P2_1/c and is made of molecules, with 4 C9H17InN2 in a primitive cell.", "method": "Plane-wave PAW DFT in VASP 6.6.1, at 520 eV, without spin–orbit coupling. rev-vdW-DF2 relaxed the crystal, with its cell and in its starting symmetry unless a mode at Γ proved clearly unstable, and the free molecule. r²SCAN-D4, r²SCAN+rVV10 and, in all but the dearest crystals, PBE0-D4 are single points on those structures. The compound is taken to stay this crystal and to evaporate whole: melting, other crystal forms, the loss of a ligand and decomposition weren't calculated, so a value doesn't show that it can be sublimed. Each molecule is in a cube that keeps it over 9 Å from its images, with a dipole correction. The crystal's k-mesh is 2×2×1 for its energies, in a primitive cell of 8.5×9.0×14.5 Å, and repeats over at least 10.5 Å for its relaxation. PBE0's exact exchange is cut off at 7 Å in both phases. No larger or smaller molecule was tried in the vapour. Its vibrations weren't calculated, so it has no vapour pressure, and the crystal's stability is untested.", "known_errors": ["In a check against measurements, rev-vdW-DF2 met our marks for enthalpies and temperatures, but missed our mark for changes between like compounds. They're mostly halides, carbonyls, cyclopentadienyls and β-diketonates, with no amide or alkoxide. Some vibrations, single points and gases' shapes were redone after its first scores.", "On 69 measured crystals the enthalpy's mean error was 13% in rev-vdW-DF2, 13% in r²SCAN-D4, 19% in r²SCAN+rVV10 and 11% in PBE0-D4, with biases of +8%, +3%, +17% and +3%. Part of that is the measurements', as two of one compound differ by 13% on average, in the 39 that have several. In rev-vdW-DF2 the change between 92 like pairs was off by 14 kJ/mol (81% of its mean size), with the right sign in 40 of the 53 changes of 10 kJ/mol or more.", "On 29, the kelvins at which a measured pressure is reached were off by 8%, 12%, 8% and 12%, in that order of methods, and the pressures by a mean 1.0, 1.6, 1.0 and 1.7 powers of ten. For the 16 metal-organics, hypothetical packings included, log10 of the calculated pressure over the measured one averaged +1.2, +1.9, +0.1 and +2.4, and 9 M(acac)3's entropies of sublimation were 12 to 20% too high, which r²SCAN+rVV10's high enthalpies offset.", "Hypothetical packings were off by 24% in 25 enthalpies and 15% in 6 temperatures, in rev-vdW-DF2. The worst temperature, ZrBr4's, was off by -44%.", "A second DFT program, our DFT code, repeated 44 early crystals' static energies on the same structures. It differed by a mean 1.5% in r²SCAN+rVV10, but was always lower in rev-vdW-DF2: by 4 to 7% for compounds with carbon, and by up to 18% for halides.", "In small crystals, 680 eV (six tested) or finer grids (five) moved the static energies by 0.6% at most. Another 3 Å on the least vacuum and the mesh's least repeat (eleven) moved them by up to 0.3%, or 2% in SbI3. A larger cell for the vibrations moved six crystals' entropies by up to 1.6%, and their lowest optical modes by up to 7%, but in 39 whose first cell had forces of over 0.04 eV/Å it moved the entropy by up to 6%, and in 17 of those a low mode by 10 to 58%. ", "For a random 30 early molecules of over 35 atoms, a longer search of the gas's shapes, from another seed, gained at most 0.6 kJ/mol (0.3% of the static energy). "], "spin": {"net_unpaired_electrons": "0", "about": "No other spin of the crystal's own molecule was calculated."}, "sublimation": [{"change": "In(C7H11N2)(Me)2, crystal → In(C7H11N2)(Me)2, gas", "static_energy_kJ_per_mol": {"rev-vdW-DF2": 99.5, "r²SCAN-D4": 97.6, "r²SCAN+rVV10": 106.8, "PBE0-D4": 96.5, "range": "10.3 kJ/mol, 10% of their mean size"}, "enthalpy_at_298_K_kJ_per_mol_guessed_as_2RT_less": {"rev-vdW-DF2": 94.6, "r²SCAN-D4": 92.6, "r²SCAN+rVV10": 101.9, "PBE0-D4": 91.5, "range": "10.4 kJ/mol, 11% of their mean size"}}], "parts_of_the_first_static_energy_kJ_per_mol": {"parting_the_rigid_molecules_in_rev-vdW-DF2": 102.9, "their_relaxing_in_the_gas_in_rev-vdW-DF2": -3.3, "the_D4_term_of_r²SCAN-D4": 52.5, "the_D4_term_of_PBE0-D4": 88.4}, "in_rev-vdW-DF2": {"mean_bonds_Å": {"relaxed_crystal": {"In–N": 2.285, "In–C": 2.171}, "gas": {"In–N": 2.287, "In–C": 2.169}}, "crystal": {"density_g_per_cm3": 1.621, "short_contacts_between_molecules_Å": {"C···H": 2.69, "H···H": 2.22, "C···C": 3.39, "In···C": 3.65}, "space_group": "P2_1/c", "hall_symbol": "-P 2ybc", "cell_Å_and_degrees": [8.509, 8.955, 14.476, 90.0, 95.416, 90.0], "fractional_sites": "In 0.7606 0.2042 0.9427; N 0.5026 0.1996 0.9279; N 0.6873 0.4014 0.8367; C 0.2397 0.2029 0.9390; C 0.2703 0.2852 0.8585; C 0.3851 0.1534 0.9799; C 0.4332 0.2807 0.8542; C 0.8073 0.4302 0.7716; C 0.6566 0.5393 0.8879; C 0.5381 0.3440 0.7865; C 0.8449 0.0384 0.8495; C 0.8579 0.3218 0.0661; H 0.1256 0.1844 0.9654; H 0.1844 0.3399 0.8092; H 0.4137 0.0916 0.0441; H 0.7642 0.5120 0.7178; H 0.8373 0.3251 0.7382; H 0.9143 0.4757 0.8103; H 0.6207 0.6306 0.8389; H 0.7635 0.5741 0.9309; H 0.5621 0.5195 0.9333; H 0.5743 0.2580 0.7378; H 0.4782 0.4338 0.7438; H 0.9733 0.0473 0.8477; H 0.7872 0.0566 0.7791; H 0.8155 0.9254 0.8723; H 0.9438 0.2520 0.1079; H 0.7623 0.3560 0.1077; H 0.9176 0.4234 0.0446"}, "gas": {"In(C7H11N2)(Me)2": {"search": "The learned potential OrbMol-v2 relaxed 16 shaken starts, with any groups turned, and no other isomer tried. DFT relaxed the shape that it has in the crystal's start, and the potential's lowest. They ended within 0.3 kJ/mol.", "ligand_atoms_at_bonding_distance": "In has 2 C and 2 N", "dipole_D": 4.64, "structure_Å": "In 0.317 -0.860 0.532; N -0.917 -0.156 -1.108; N 0.768 1.501 0.469; C -2.591 0.543 -2.455; C -1.652 1.602 -2.334; C -2.114 -0.509 -1.681; C -0.640 1.136 -1.503; C 2.113 1.873 0.933; C -0.265 2.217 1.240; C 0.607 1.775 -0.996; C 2.193 -1.655 -0.216; C -0.878 -1.164 2.315; H -3.510 0.548 -3.036; H -1.701 2.583 -2.803; H -2.554 -1.487 -1.502; H 2.297 2.956 0.795; H 2.868 1.309 0.368; H 2.215 1.635 2.002; H -0.129 3.312 1.149; H -0.200 1.934 2.300; H -1.256 1.950 0.848; H 1.514 1.365 -1.481; H 0.597 2.867 -1.180; H 2.995 -1.559 0.529; H 2.479 -1.117 -1.131; H 2.076 -2.719 -0.463; H -1.143 -2.225 2.420; H -1.801 -0.574 2.236; H -0.325 -0.858 3.214"}}}, "doubts": ["In is larger than Al, and has few and small ligands here, so the real compound may well form bridges, and be far less volatile."], "run_times": ["r²SCAN single point on a molecule, to choose its spin, in VASP (29 atoms): 49 s on 16 vCPUs (Intel Xeon).", "rev-vdW-DF2 relaxation of a crystal and its cell in VASP (116 atoms): 1,401 s on 16 vCPUs (AMD EPYC).", "single points on a crystal, up to r²SCAN+rVV10, in VASP (116 atoms): 274 s on 16 vCPUs (AMD EPYC).", "single points on a crystal, up to PBE0, in VASP (116 atoms): 941 s on 16 vCPUs (AMD EPYC).", "rev-vdW-DF2 single point on a molecule in its crystal's shape, in VASP (29 atoms): 123 s on 16 vCPUs (AMD EPYC).", "a search of a molecule's shapes, with the learned potential OrbMol-v2 (29 atoms): 39 s on 8 vCPUs (AMD EPYC).", "rev-vdW-DF2 relaxation of a molecule in VASP, 2 runs (29 atoms): 458 to 524 s each on 16 vCPUs (Intel Xeon).", "single points on a molecule, up to r²SCAN+rVV10, in VASP (29 atoms): 234 s on 16 vCPUs (AMD EPYC).", "single points on a molecule, up to PBE0, in VASP (29 atoms): 135 s on 16 vCPUs (AMD EPYC)."]}